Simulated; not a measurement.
{"fragment": "cyclo[CH(CH3)CH2CH2CH2CH2]", "formula": "C6H12", "face": "ScSi(010)", "about": "Part of a network of reactions for the thermal atomic layer deposition of ScSi on itself. The slab was cut from the crystal at rev-vdW-DF2's lattice (a = 3.975, b = 9.870, c = 3.658 Å), and is 7.6 Å thick, with its lowest 50% of atoms held and Sc and Si outermost. In rev-vdW-DF2 it had the lowest surface energy of 26 endings of 9 low-index faces that aren't polar, each in its smallest cell, at chemical potentials midway between those of the film's equilibria with its two neighbouring solids. In rev-vdW-DF2's tests of this slab with Cl, CO and an adatom, a finer k-mesh than the energies' moved an energy of adsorption by up to 0.01 eV (0.6%), a wider cell (where the site was the same) by 0.007 eV (0.3%), and more held layers by 0.02 eV (1.1%), where the percentages are of those energies' mean size. Its low work function can bring the program's warning of density in the vacuum, but 7.5 Å more vacuum moved the energies of HN(CH₃)₂, CH₃ and Br by at most 0.001 eV (0.1% of their binding).", "method": "Plane-wave PAW DFT. rev-vdW-DF2 made the structures and vibrations, from starts that learned potentials proposed, and r²SCAN+rVV10, optB88-vdW and RPBE are single points on those structures. optB88-vdW is close kin to rev-vdW-DF2, so their agreement shows little, and RPBE has no dispersion, so it binds large fragments too weakly. A star marks what is adsorbed. Each fragment is alone in its cell on a clean face, where a film that grows is crowded and rough. Energies are electronic, with no zero-point energy unless they say so. The slab is Sc32Si32, with its lowest 32 atoms held, in a cell of 1.16 nm² by 27.5 Å, with a dipole correction. Its k-mesh is 2×2 shifted for structures and 3×3 for energies, which are extrapolated from a Gaussian smearing of 0.2 eV. Each energy had a search for lower electronic states. rev-vdW-DF2's also tested for a magnet, and the other methods have spin only where it found one. Free molecules and solids were relaxed in rev-vdW-DF2 too, in cells and meshes of their own, and each method has one cutoff for them and the slab. Atoms count as bonded within 1.22 times the sum of their covalent radii plus 0.1 Å, and hollows of different stacking aren't told apart. Wavenumbers are with the slab held still, so by the reduced mass the stretch of a bond to one of its atoms is too low, by up to about half where that atom is much the lighter.", "search": "The learned potential PET-MAD relaxed 112 starts, which were made by docking it at random sites. It then tried 96 changes to the lowest. Another learned potential relaxed 144 more starts. DFT relaxed 5 of the proposed structures.", "known_errors": ["Against 9 binding energies of H, O and small molecules on Ru, Rh and Ir, derived from measurements, the mean absolute error was 0.33 eV (29% of the mean size) in rev-vdW-DF2, 0.49 (43%) in r²SCAN+rVV10, 0.33 (29%) in optB88-vdW and 0.29 (25%) in RPBE. In rev-vdW-DF2, all of them were too strong. RPBE's error is mostly that of NH₃ and two alkanes, which it binds too weakly or not at all. In rev-vdW-DF2, 7 differences between them of over 0.2 eV (0.61 on average) were 25% off, and 100% had the right sign. So rev-vdW-DF2 missed our pass mark (0.2 eV and 25%, with differences under 50% off and 85% right in sign). Trends between faces are barely tested. No measured case had a halogen, a precursor or a large ligand, or was on Mo or a compound.", "A random 75 early fragments were searched again, about three times as hard and from another seed. In rev-vdW-DF2 that found a state over 0.1 eV lower (3% of a mean formation energy) in 6 of them, by at most 0.8 eV. The larger ones among them had had about 50 to 65 starts on PET-MAD, where later ones have 112."], "adsorption_energy_eV": {"reaction": "cyclo[CH(CH3)CH2CH2CH2CH2](g) → cyclo[CH(CH3)CH2CH2CH2CH2]*", "rev-vdW-DF2": -0.66, "r²SCAN+rVV10": -0.72, "optB88-vdW": -0.75, "RPBE": 0.15, "range": "0.90 eV, 158% of their mean size (0.09 eV without RPBE)", "signs": "differ, but only by RPBE's"}, "formation_energy_eV": {"reaction": "6 CH4(g) → cyclo[CH(CH3)CH2CH2CH2CH2]* + 6 H2(g)", "rev-vdW-DF2": 3.34, "r²SCAN+rVV10": 3.83, "optB88-vdW": 3.28, "RPBE": 5.0, "range": "1.72 eV, 45% of their mean size (0.55 eV without RPBE)", "signs": "agree"}, "desorption": {"about": "Whole, by detailed balance with an ideal gas, assuming that every collision sticks with no barrier, on 15 sites a nm². It may react sooner. The adsorbate's atoms vibrate harmonically on a rigid slab, with imaginary modes and those under 50 cm⁻¹ raised to that, which understates the entropy of what is loosely bound.", "°C": [200, 300, 400], "rev-vdW-DF2_zero_point_change_on_adsorbing_eV": 0.02, "free_energy_of_adsorption_at_10_Pa_eV": {"rev-vdW-DF2": [0.64, 0.9, 1.16], "r²SCAN+rVV10": [0.58, 0.84, 1.1], "optB88-vdW": [0.56, 0.82, 1.08]}, "log10_rate_constant_per_s": {"rev-vdW-DF2": [10.8, 11.8, 12.6], "r²SCAN+rVV10": [10.1, 11.3, 12.1], "optB88-vdW": [9.9, 11.1, 11.9], "range": [0.9, 0.7, 0.7]}, "unbound_at_this_structure_or_too_weakly_bound_for_a_rate_in": ["RPBE"]}, "in_rev-vdW-DF2": {"bonded": "C to 1 Sc; H to 1 Sc", "bonds_to_the_slab_Å": {"C16–Sc(s)": [2.76], "H17–Sc(s)": [2.28]}, "own_bonds_Å": {"C1–C5": 1.53, "C5–C7": 1.53, "C7–C10": 1.54, "C10–C13": 1.56, "C5–C16": 1.54, "C13–C16": 1.54}, "bader_charge_e": -0.16, "bader_charges_e": {"C1": -0.04, "C5": 0.07, "C7": 0.04, "C10": 0.04, "C13": 0.03, "C16": -0.04}, "work_function_eV": {"clean": 2.93, "with_it": 2.52}, "d_band_centre_of_the_bonded_atoms_when_clean_eV": 1.38, "largest_move_of_a_slab_atom_Å": 0.03, "wavenumbers_cm-1": "30 52 65 70 82 107 152 214 293 356 465 530 626 751 827 849 871 888 935 965 991 1007 1027 1067 1116 1147 1172 1202 1224 1239 1270 1277 1290 1298 1323 1332 1418 1437 1442 1459 1493 1516 2733 2801 2839 2864 2895 2915 2950 2958 2981 2986 2991 3004", "poses_and_their_eV_above_it_on_the_structures_mesh": [["C to 1 Sc; H to 1 Sc", 0.0], ["H to 1 Sc", 0.04], ["no bond to the slab", 0.1]], "structure_Å": "C1 0.00 0.00 2.86; H2 -0.62 0.66 2.21; H3 0.75 -0.57 2.26; H4 0.56 0.65 3.54; C5 -0.90 -0.97 3.61; H6 -1.63 -0.39 4.21; C7 -0.16 -1.93 4.56; H8 0.68 -2.39 4.00; H9 0.27 -1.42 5.43; C10 -1.21 -2.99 4.93; H11 -1.77 -2.66 5.82; H12 -0.75 -3.95 5.18; C13 -2.15 -3.08 3.70; H14 -2.10 -4.06 3.21; H15 -3.20 -2.92 3.99; C16 -1.69 -1.97 2.74; H17 -0.95 -2.39 2.02; H18 -2.53 -1.47 2.21; Sc(s) -2.06 -2.28 0.02"}, "run_times": ["a search for a fragment's poses with the learned potential PET-MAD (82 atoms): 506 s on 16 vCPUs (AMD EPYC).", "relaxations with a learned potential, and not DFT (82 atoms): 10 s on one shared H100.", "rev-vdW-DF2 relaxation of a slab, 6 runs (64 to 82 atoms): 66 to 510 s each on 16 vCPUs (AMD EPYC, Intel Xeon).", "rev-vdW-DF2 single point on a slab, with a search for lower electronic states, 4 runs (64 to 82 atoms): 44 to 601 s each on 16 vCPUs (AMD EPYC, Intel Xeon).", "r²SCAN+rVV10 single point on a slab, with a search for lower electronic states, 2 runs (64 to 82 atoms): 117 to 309 s each on 16 vCPUs (AMD EPYC, Intel Xeon).", "optB88-vdW single point on a slab, with a search for lower electronic states, 2 runs (64 to 82 atoms): 54 to 57 s each on 16 vCPUs (AMD EPYC, Intel Xeon).", "RPBE single point on a slab, with a search for lower electronic states, 2 runs (64 to 82 atoms): 38 to 113 s each on 16 vCPUs (AMD EPYC, Intel Xeon).", "rev-vdW-DF2 force constants of an adsorbate by finite differences in the DFT code, 3 runs (82 atoms): 463 to 1,591 s each on 16 vCPUs (AMD EPYC, Intel Xeon)."]}